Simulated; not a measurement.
{"title": "HF breaking the Ge–Si back bond of (*Si)₂GeF₂, with H₂O as the proton's relay, on Si₀.₅Ge₀.₅(100)-(2×1), with one H on each dimer atom (after 1 HF), at site 3", "sort": "cleavage of a back bond", "process": "chemical etching, by neutral molecules or atoms in a vacuum, with no ions, light or solvent", "equation": "(*Si)₂GeF₂ + HF(g) + H₂O(g) → (*Si)GeF₃ + *SiH + H₂O(g)", "notation": "A star marks an atom that is bound to the rest of the solid, a dot a dangling bond, and (g) one molecule or atom in the gas.", "surface": "Si₀.₅Ge₀.₅(100)-(2×1), with one H on each dimer atom. On the reacting Ge atom, F took the place of H. The surface had already been through (*Si)₂(*SiH)GeF + HF(g) → (*Si)₂GeF₂ + *SiH₂. Each earlier step gave the lowest such product that a search found, whatever its barrier.", "molecules": ["HF, hydrogen fluoride", "H₂O, water"], "series": [{"series": "A molecule breaks one of a surface atom's bonds (the etchant: HF; the surface: Si₀.₅Ge₀.₅(100)-(2×1), with one H on each dimer atom; the site: 3; the bond: to *Si (a back bond); the atom's end groups: F₂; the atom's bonds to the solid: 2; the earlier steps: 1 × HF)", "what_changes": "the proton's relay", "here": "H₂O"}, {"series": "A molecule breaks one of a surface atom's bonds (the etchant: HF; the proton's relay: H₂O; the atom's end groups: F₂; the atom's bonds to the solid: 2; the earlier steps: 1 × HF; the kind of bond: one to the solid)", "what_changes": "the surface and its site, and where an atom has unlike bonds the one that breaks", "here": "Si₀.₅Ge₀.₅(100)-(2×1), with one H on each dimer atom; site 3; (*Si)₂GeF₂; bond to *Si (a back bond)"}, {"series": "A molecule breaks one of a surface atom's bonds (the etchant: HF; the proton's relay: H₂O; the surface: Si₀.₅Ge₀.₅(100)-(2×1), with one H on each dimer atom; the site: 3; the atom's end groups at first: F; the kind of bond: one to the solid; the earlier steps' gas: HF)", "what_changes": "the number of earlier steps on that atom, and where an atom has unlike bonds the one that breaks", "here": "1, (*Si)₂GeF₂, bond to *Si (a back bond)"}], "method": {"slab": "The slab was cut from the bulk crystal, with 7 atomic layers and an H-capped back. The lowest 2 layers and their H are held. For this record DFT relaxed all but the 32 held atoms of the slab's 82 (Ge₂₈Si₂₈H₂₄F₂), in a periodic cell of 11.07 by 11.07 Å at 90° (1.22 nm²) that is 27.5 Å high.", "dft": "Plane-wave PAW DFT, with a cutoff of 570 eV (around which the plane waves fade out), a 2×2 mesh of k-points shifted from Γ by 0.5 and 0.5 of a step, Gaussian smearing of 0.01 eV and a dipole correction. Each gas is one molecule in a box, at the same cutoff. Structures were converged on r²SCAN+rVV10's own forces, to 0.03 eV/Å unless a doubt says otherwise, by our optimiser, in which a learned potential only chooses the next point. Each energy is then a single point with a search for lower electronic states, magnetic ones included. The values in HSE06-D3(BJ), rev-vdW-DF2, RPBE and ωB97M-V are such single points on r²SCAN+rVV10's structures, and not those methods' own minima or saddles. RPBE has no dispersion term, so can put a state that dispersion binds, as it does a large adsorbed molecule, far too high.", "search": "Paths were searched with the potential PET-MAD (PET-MAD-S 1.6, learned from r²SCAN without spin), with D3(BJ) added. From 2 choices of reacting atoms it relaxed 156 poses with the bonds half made, tried to climb from 6 of them to saddles, and drove the bonds from 16 other starts, and found 18 paths, repeats included. 7 of the lowest paths were then tried in DFT. The record gives one that runs downhill from the gas if there is one, and otherwise the lowest, preferring those without side reactions. Each saddle has a negative curvature in DFT, and was followed down on both sides. A lower path, or another reaction altogether, may exist. Any barrier between the gas and the path's start wasn't searched for in DFT. Beside those counts, a second search from 27 new starts, with another learned potential, offered DFT two further paths. The lowest product was also sought by a second search, from new starts.", "clusters": "A value “on a cluster” is the slab's in ωB97M-V, plus the named method's less ωB97M-V's on H15F3Ge3OSi3, which is cut from each structure around the reacting atoms, with H on its 11 cut bonds. A gas is its own cluster. Those runs are the DFT code's, all-electron and scalar-relativistic, with the functionals in x2c-TZVPPall with added diffuse functions, and with no counterpoise correction. CCSD(T) is on restricted Hartree–Fock orbitals, with a frozen core and frozen natural orbitals, in x2c-TZVPPall, and MP2 adds the step to x2c-QZVPPall with diffuse functions, without extrapolating. Whatever the cluster leaves out, such as most of a molecule's binding by dispersion, stays the hybrid's. As a test of the cut, the change from r²SCAN+rVV10 to ωB97M-V in the barrier differs by 0.01 eV between cluster and slab, or 1% of that value. The lowest product has a cluster of its own, around its reacting atoms and any other changed bonds, which is cut from the surface before the step too. No test of that cut is given.", "zero_point_terms": "They are harmonic, from the vibrations of 14 atoms at and around the reacting bonds, with all the others held.", "warnings": "The optimiser's points go through the program's interface for dynamics, which can warn of a trajectory's energy whenever the search jumps to an unrelated structure. A real change of electronic state at a given structure shows against its single point, and is then listed as a doubt."}, "known_errors": ["Where 17 saddles from the same search were set against experiments, mostly for small molecules on silicon and metals, r²SCAN+rVV10's energy from the gas was off by 0.38 eV on average (70% of their mean size), and too low in 16. Against seven measured activation energies of eliminations from silanes, halodisilanes and germanes in the gas, r²SCAN+rVV10 with zero-point terms was off by 0.18 eV on average (8%), and missed our mark on the changes between like reactions (0.28 eV off, or about 100% of their mean size). On those molecules ωB97M-V (7%) and CCSD(T) (5%) met our marks. The highest step of one atom's removal didn't predict the measured activation energies of eight whole etches of Si and SiO₂, and missed our mark. Three of those, all by halogens or their atoms, had a stage for which no path to a stable product was found, and the other five were off by 0.8 eV on average (about 80%).", "In a random 44 steps with a whole barrier, a harder search from another seed moved that by a mean 0.04 eV (3%), and lowered no highest saddle by over 0.05 eV, but in two it found only a barrier 0.3 or 0.5 eV (5 or 48%) higher. Of eight with a partial or stray path, it lowered one by 1.05 eV (75% of those barriers' mean). Of 11 with no barrier, it gave a saddle in one. ", "Energies are electronic ones, extrapolated to no smearing, with no zero-point, thermal or entropy terms and no spin–orbit coupling. They hold for this slab and coverage, and the slab's size wasn't varied for this case.", "A surface that earlier steps prepared may not be in its lowest form. "], "doubts": ["The alloy is one random arrangement, with each layer half Ge and every dimer Si–Ge, whereas Ge gathers at a real face.", "Some of these results are doubtful; see the notes after them."], "reacting_bonds": {"mechanism_searched": "The reacting Ge atom gains F, and the Si atom from which it parts gains H. The proton goes by way of H₂O, which takes it and gives up one of its own.", "site_and_mechanism": "by a relay", "bonds_to_form": ["Ge50–F83", "O85–H84", "Si47–H86"], "bonds_to_break": ["F83–H84", "O85–H86", "Ge50–Si47"]}, "outcome": "One saddle was found on the path.", "values": [{"quantity": "barrier", "definition": "The energy of the saddle less that of the adsorbed complex. The path itself starts 0.24 eV above the latter, and no barrier between those two was calculated.", "eV": {"r²SCAN+rVV10": 1.83, "CCSD(T) on a cluster": 2.31, "HSE06-D3(BJ)": 2.07, "rev-vdW-DF2": 1.79, "RPBE": 1.97, "ωB97M-V": 2.22}, "agreement": "The slab's 4 methods with dispersion span 0.43 eV, or 23% of r²SCAN+rVV10's value.", "zero_point_term_to_add_eV": {"r²SCAN+rVV10": -0.14}}, {"quantity": "saddle's energy from the gas", "definition": "The energy of the saddle less that of the reactants apart. It's negative where the saddle lies below the gas's level.", "eV": {"r²SCAN+rVV10": 0.79, "CCSD(T) on a cluster": 1.44, "HSE06-D3(BJ)": 1.19, "rev-vdW-DF2": 0.88, "RPBE": 1.7, "ωB97M-V": 1.26}, "agreement": "The slab's 4 methods with dispersion agree on the sign, and span 0.47 eV, or 59% of r²SCAN+rVV10's value. RPBE, without dispersion, has the same sign as r²SCAN+rVV10.", "zero_point_term_to_add_eV": {"r²SCAN+rVV10": 0.05}}, {"quantity": "reverse barrier", "definition": "The energy of the saddle less that of the path's end.", "eV": {"r²SCAN+rVV10": 1.26, "CCSD(T) on a cluster": 1.78, "HSE06-D3(BJ)": 1.37, "rev-vdW-DF2": 1.15, "RPBE": 1.29, "ωB97M-V": 1.7}, "agreement": "The slab's 4 methods with dispersion span 0.55 eV, or 44% of r²SCAN+rVV10's value.", "zero_point_term_to_add_eV": {"r²SCAN+rVV10": -0.04}}, {"quantity": "adsorption energy", "definition": "The energy of the adsorbed complex less that of the reactants apart. It's negative where the gas binds, before it reacts. Only places near the reacting sites were searched.", "eV": {"r²SCAN+rVV10": -1.04, "CCSD(T) on a cluster": -0.87, "HSE06-D3(BJ)": -0.88, "rev-vdW-DF2": -0.91, "RPBE": -0.27, "ωB97M-V": -0.96}, "agreement": "The slab's 4 methods with dispersion agree on the sign, and span 0.16 eV, or 15% of r²SCAN+rVV10's value. RPBE, without dispersion, has the same sign as r²SCAN+rVV10.", "zero_point_term_to_add_eV": {"r²SCAN+rVV10": 0.18}}, {"quantity": "reaction energy", "definition": "The energy of the products apart less that of the reactants apart. It's negative where the step releases energy. The surface after was relaxed from this path's end, and may not be in its lowest form.", "eV": {"r²SCAN+rVV10": -0.04, "CCSD(T) on a cluster": 0.05, "HSE06-D3(BJ)": 0.18, "rev-vdW-DF2": 0.1, "RPBE": 0.42, "ωB97M-V": -0.03}, "agreement": "The slab's 4 methods with dispersion disagree on the sign, and span 0.22 eV. RPBE, without dispersion, has the opposite sign to r²SCAN+rVV10. CCSD(T) on a cluster has the opposite sign to r²SCAN+rVV10.", "zero_point_term_to_add_eV": {"r²SCAN+rVV10": 0.02}}, {"quantity": "reaction energy to the lowest product found", "definition": "The same equation's energy, to the lowest product of a separate search over sites and conformers, which a learned potential proposed and DFT relaxed. No path to that product was calculated. This case's series take this value. Its route or site: by a relay. In it Si42 is bonded to H86, Si37, Si49 and Si34; Ge50 is bonded to F80, F83, F81 and Si47; F83 is bonded to Ge50; H86 is bonded to Si42.", "eV": {"r²SCAN+rVV10": -0.34, "CCSD(T) on a cluster": -0.27, "HSE06-D3(BJ)": -0.13, "rev-vdW-DF2": -0.21, "RPBE": 0.1, "ωB97M-V": -0.34}, "agreement": "The slab's 4 methods with dispersion agree on the sign, and span 0.21 eV, or 62% of r²SCAN+rVV10's value. RPBE, without dispersion, has the opposite sign to r²SCAN+rVV10."}, {"quantity": "reaction energy before anything leaves", "definition": "The energy of the path's end less that of the reactants apart.", "eV": {"r²SCAN+rVV10": -0.47, "CCSD(T) on a cluster": -0.33, "HSE06-D3(BJ)": -0.18, "rev-vdW-DF2": -0.27, "RPBE": 0.41, "ωB97M-V": -0.45}, "agreement": "The slab's 4 methods with dispersion agree on the sign, and span 0.29 eV, or 62% of r²SCAN+rVV10's value. RPBE, without dispersion, has the opposite sign to r²SCAN+rVV10.", "zero_point_term_to_add_eV": {"r²SCAN+rVV10": 0.09}}, {"quantity": "desorption energy of what leaves", "definition": "The energy of the products apart less that of the path's end. It includes the surface's relaxation afterwards, and no barrier to it was searched for. In r²SCAN+rVV10 its surface after the step lies 0.30 eV above the lowest product found, so a better way to the gas may need up to that much less.", "eV": {"r²SCAN+rVV10": 0.42, "CCSD(T) on a cluster": 0.39, "HSE06-D3(BJ)": 0.37, "rev-vdW-DF2": 0.37, "RPBE": 0.02, "ωB97M-V": 0.42}, "agreement": "The slab's 4 methods with dispersion agree on the sign, and span 0.05 eV, or 12% of r²SCAN+rVV10's value.", "zero_point_term_to_add_eV": {"r²SCAN+rVV10": -0.07}}], "rate_constants": {"about": "log₁₀ of rates in s⁻¹ over one saddle at one site, by harmonic transition-state theory. Each takes its method's energies, and r²SCAN+rVV10's quantum vibrations of the atoms that the zero-point terms cover, with those under 50 cm⁻¹ raised to that. The spread is that of the methods with dispersion. It isn't the whole error, since tunnelling, other paths, anharmonic motion and the other atoms' entropy are left out. None is given where a barrier is too low for the theory, or from a molecule that the method binds by under 3kT. They haven't been checked against measurements, and aren't rates of growth or etching.", "tables": [{"of": "From the adsorbed complex over the saddle. The molecule can desorb instead, so this doesn't rank gases by how readily they react.", "rates": [{"celsius": 25, "log10_per_second": {"r²SCAN+rVV10": -16.7, "CCSD(T) on a cluster": -24.9, "HSE06-D3(BJ)": -20.8, "rev-vdW-DF2": -16.1, "RPBE": -19.2, "ωB97M-V": -23.3}, "spread_in_decades": 8.8}, {"celsius": 250, "log10_per_second": {"r²SCAN+rVV10": -4.4, "CCSD(T) on a cluster": -9.1, "HSE06-D3(BJ)": -6.8, "rev-vdW-DF2": -4.1, "RPBE": null, "ωB97M-V": -8.2}, "spread_in_decades": 5.0}, {"celsius": 600, "log10_per_second": {"r²SCAN+rVV10": 2.1, "CCSD(T) on a cluster": -0.7, "HSE06-D3(BJ)": 0.7, "rev-vdW-DF2": 2.3, "RPBE": null, "ωB97M-V": -0.2}, "spread_in_decades": 3.0}]}, {"of": "Backwards from the path's end over the saddle. The molecule can desorb instead, so this doesn't rank gases by how readily they react.", "rates": [{"celsius": 25, "log10_per_second": {"r²SCAN+rVV10": -8.7, "CCSD(T) on a cluster": -17.5, "HSE06-D3(BJ)": -10.7, "rev-vdW-DF2": -6.9, "RPBE": null, "ωB97M-V": -16.2}, "spread_in_decades": 10.6}, {"celsius": 250, "log10_per_second": {"r²SCAN+rVV10": 0.0, "CCSD(T) on a cluster": -5.0, "HSE06-D3(BJ)": -1.1, "rev-vdW-DF2": 1.0, "RPBE": null, "ωB97M-V": -4.3}, "spread_in_decades": 6.0}, {"celsius": 600, "log10_per_second": {"r²SCAN+rVV10": 4.6, "CCSD(T) on a cluster": 1.6, "HSE06-D3(BJ)": 3.9, "rev-vdW-DF2": 5.2, "RPBE": null, "ωB97M-V": 2.0}, "spread_in_decades": 3.6}]}]}, "states": {"about": "All of these are r²SCAN+rVV10's, unless a key names another method. An atom's number is its place in the cell, and a bonded neighbour is any atom within about 1.3 times the sum of the covalent radii, which at a saddle can be a mere contact. Energies count from the surface before the step, with any arriving gas far away. An imaginary wavenumber is from DFT's curvature along a direction that the optimiser's model gave, so its size is a lower limit. Stiff vibrations are the harmonic ones above 1300 cm⁻¹, of the atoms around the reacting bonds alone. Bader's charges are left out where their basins were doubtful, and on a slab with covalent bonds between like atoms, where their signs can mislead. Löwdin's are on another scale, and are too positive by the electrons that their orbitals miss, as their mean shows. A slab's gap and edges are those of the whole thin slab at its k-points, surface states and underside included, so they aren't the material's own. Those points omit Γ, so they can overstate even the slab's gap, and serve only to compare states. Where a molecule has no bound empty level, its LUMO is a state of its box. The dipole is the whole cell's, and is positive where its positive end is on top.", "in_order": [{"state": "the surface before the step", "is": "a minimum", "lengths_Å": {"Ge50–Si47": 2.39}, "stiff_vibrations_per_cm": [2174], "bonded_neighbours_Å": {"Si47": "Si55 2.35, Ge38 2.38, Ge50 2.39, Ge39 2.40", "Ge50": "F81 1.74, F80 1.76, Si47 2.39, Si42 2.39"}, "loewdin_charges_e": {"Si47": 0.03, "Ge50": 1.02, "mean of all atoms": 0.03}, "gap_eV": {"r²SCAN+rVV10": 1.69, "HSE06-D3(BJ)": 2.09}, "band_edges_from_the_vacuum_eV": {"r²SCAN+rVV10": {"highest_filled": -5.41, "lowest_empty": -3.72}, "HSE06-D3(BJ)": {"highest_filled": -5.64, "lowest_empty": -3.55}}, "dipole_e_Å": -0.24}, {"state": "the first arriving gas", "is": "a molecule of HF", "lengths_Å": {"F83–H84": 0.92}, "stiff_vibrations_per_cm": [4095], "bonded_neighbours_Å": {"F83": "H84 0.92", "H84": "F83 0.92"}, "loewdin_charges_e": {"F83": -0.46, "H84": 0.53, "mean of all atoms": 0.04}, "homo_lumo_gap_eV": {"r²SCAN+rVV10": 9.73, "HSE06-D3(BJ)": 10.74}}, {"state": "the second arriving gas", "is": "a molecule of H₂O", "lengths_Å": {"O85–H86": 0.96}, "stiff_vibrations_per_cm": [1643, 3811, 3912], "bonded_neighbours_Å": {"O85": "H86 0.96, H87 0.96", "H86": "O85 0.96"}, "loewdin_charges_e": {"O85": -0.73, "H86": 0.43, "mean of all atoms": 0.04}, "homo_lumo_gap_eV": {"r²SCAN+rVV10": 7.22, "HSE06-D3(BJ)": 7.97}}, {"state": "the adsorbed complex", "is": "a minimum off the path, the lowest that was found with the gas whole, which may lie at another site", "energy_eV": -1.04, "lengths_Å": {"O85–H84": 1.51, "F83–H84": 0.98, "O85–H86": 0.97, "H87–F81": 1.94, "F83–Si47": 3.07}, "stiff_vibrations_per_cm": [1671, 2201, 2889, 3676, 3786], "bonded_neighbours_Å": {"Si47": "Si55 2.35, Ge38 2.39, Ge50 2.39, Ge39 2.41", "F81": "Ge50 1.77", "F83": "H84 0.98", "H84": "F83 0.98", "O85": "H86 0.97, H87 0.97", "H86": "O85 0.97", "H87": "O85 0.97"}, "loewdin_charges_e": {"Si47": 0.07, "F81": -0.49, "F83": -0.5, "H84": 0.45, "O85": -0.65, "H86": 0.43, "H87": 0.43, "mean of all atoms": 0.03}, "gap_eV": {"r²SCAN+rVV10": 1.69, "HSE06-D3(BJ)": 2.09}, "dipole_e_Å": -0.13}, {"state": "the path's start", "is": "a minimum", "energy_eV": -0.8, "lengths_Å": {"Ge50–F83": 3.1, "O85–H84": 1.57, "Si47–H86": 4.42, "F83–H84": 0.96, "O85–H86": 0.96, "Ge50–Si47": 2.4}}, {"state": "the saddle", "is": "a saddle", "energy_eV": 0.79, "lengths_Å": {"Ge50–F83": 1.78, "O85–H84": 0.97, "Si47–H86": 1.81, "F83–H84": 2.57, "O85–H86": 1.26, "Ge50–Si47": 2.84}, "angles_deg": {"H84–F83–Ge50": 102, "Si47–Ge50–F83": 75, "F83–H84–O85": 98, "H86–O85–H84": 101, "O85–H86–Si47": 164, "Ge50–Si47–H86": 59}, "imaginary_wavenumber_per_cm": 917, "stiff_vibrations_per_cm": [1351, 1603, 2110, 3206, 3711], "bonded_neighbours_Å": {"Si47": "H86 1.81, Si55 2.37, Ge39 2.39, Ge38 2.42, Ge50 2.84", "Ge50": "F81 1.78, F83 1.78, F80 1.80, Si42 2.45, Si47 2.84", "F83": "Ge50 1.78", "H84": "O85 0.97", "O85": "H84 0.97, H87 1.00, H86 1.26", "H86": "O85 1.26, Si47 1.81"}, "loewdin_charges_e": {"Si47": -0.08, "Ge50": 1.22, "F83": -0.51, "H84": 0.45, "O85": -0.54, "H86": 0.23, "mean of all atoms": 0.03}, "gap_eV": {"r²SCAN+rVV10": 1.44, "HSE06-D3(BJ)": 1.85}, "dipole_e_Å": -0.05}, {"state": "the path's end", "is": "a minimum", "energy_eV": -0.47, "lengths_Å": {"Ge50–F83": 1.74, "O85–H84": 0.96, "Si47–H86": 1.48, "F83–H84": 3.05, "O85–H86": 2.94, "Ge50–Si47": 3.61}, "stiff_vibrations_per_cm": [1644, 2161, 2198, 3701, 3846], "bonded_neighbours_Å": {"Si47": "H86 1.48, Si55 2.34, Ge39 2.36, Ge38 2.38", "Ge50": "F81 1.74, F83 1.74, F80 1.75, Si42 2.43", "F83": "Ge50 1.74", "H84": "O85 0.96", "O85": "H84 0.96, H87 0.97", "H86": "Si47 1.48"}, "loewdin_charges_e": {"Si47": 0.25, "Ge50": 1.39, "F83": -0.48, "H84": 0.42, "O85": -0.72, "H86": -0.11, "mean of all atoms": 0.03}, "gap_eV": {"r²SCAN+rVV10": 1.75, "HSE06-D3(BJ)": 2.16}, "dipole_e_Å": -0.28}, {"state": "the surface after the step", "is": "a minimum", "lengths_Å": {"Ge50–F83": 1.75, "Si47–H86": 1.48, "Ge50–Si47": 3.5}, "stiff_vibrations_per_cm": [2179, 2190], "bonded_neighbours_Å": {"Si47": "H86 1.48, Si55 2.34, Ge39 2.36, Ge38 2.38", "Ge50": "F80 1.73, F81 1.74, F83 1.75, Si42 2.42", "F83": "Ge50 1.75", "H86": "Si47 1.48"}, "loewdin_charges_e": {"Si47": 0.24, "Ge50": 1.42, "F83": -0.48, "H86": -0.1, "mean of all atoms": 0.03}, "gap_eV": {"r²SCAN+rVV10": 1.77, "HSE06-D3(BJ)": 2.17}, "band_edges_from_the_vacuum_eV": {"r²SCAN+rVV10": {"highest_filled": -5.64, "lowest_empty": -3.87}, "HSE06-D3(BJ)": {"highest_filled": -5.86, "lowest_empty": -3.69}}, "dipole_e_Å": -0.38}, {"state": "the leaving gas", "is": "a molecule of H₂O", "lengths_Å": {"O85–H84": 0.96}, "stiff_vibrations_per_cm": [1642, 3810, 3913], "bonded_neighbours_Å": {"H84": "O85 0.96", "O85": "H87 0.96, H84 0.96"}, "loewdin_charges_e": {"H84": 0.43, "O85": -0.73, "mean of all atoms": 0.04}, "homo_lumo_gap_eV": {"r²SCAN+rVV10": 7.22, "HSE06-D3(BJ)": 7.97}}]}, "structures": {"about": "Positions in Å of the reacting groups and the atoms that hold them, with the vacuum along +z. The minima and saddles are r²SCAN+rVV10's. The slab is periodic in its plane, so two bonded atoms may be printed a cell apart.", "the path's start": "Ge38 11.01 8.29 12.45; Ge39 8.34 11.09 12.62; Si42 6.88 6.83 13.77; Si47 9.81 9.71 13.96; Ge50 8.26 8.25 15.08; Si55 11.62 10.65 15.12; F80 7.13 9.26 16.00; F81 8.87 7.17 16.30; F83 9.85 9.47 17.45; H84 9.25 10.20 17.60; O85 8.06 11.22 17.67; H86 8.16 12.10 17.29; H87 7.45 10.75 17.09", "the saddle": "Ge38 10.96 8.26 12.51; Ge39 8.36 11.11 12.57; Si42 6.92 6.79 13.79; Si47 9.68 9.70 13.98; Ge50 8.32 7.77 15.55; Si55 11.61 10.61 15.01; F80 7.12 8.71 16.52; F81 8.24 6.25 16.47; F83 9.76 8.20 16.51; H84 9.27 10.65 17.12; O85 8.49 10.79 16.55; H86 8.86 10.19 15.51; H87 7.82 10.11 16.82", "the path's end": "Ge38 11.00 8.29 12.42; Ge39 8.34 11.17 12.54; Si42 6.87 6.73 13.89; Si47 9.77 9.77 13.81; Ge50 7.93 7.51 15.94; Si55 11.56 10.58 15.07; F80 6.90 8.75 16.64; F81 7.83 6.24 17.11; F83 9.49 8.09 16.45; H84 9.09 11.08 16.94; O85 8.32 11.17 16.38; H86 8.73 8.96 14.48; H87 7.76 10.41 16.61"}, "notes_on_the_results": {"doubts": ["Another proposed path, which might be lower, came to nothing in DFT. It reacted in another way first."]}, "run_times": ["r²SCAN+rVV10 relaxation, with the learned potential PET-MAD choosing the steps, 16 runs (80 to 87 atoms): 30 to 274 s each on 16 vCPUs (AMD EPYC, Intel Xeon).", "r²SCAN+rVV10 single point, with a search for lower electronic states, 19 runs (80 to 87 atoms): 60 to 350 s each on 16 vCPUs (AMD EPYC, Intel Xeon).", "search for the lowest product with the learned potential PET-MAD and D3(BJ), 3 runs (82 to 87 atoms): 131 to 293 s each on 16 vCPUs (AMD EPYC, Intel Xeon).", "r²SCAN+rVV10 relaxation of a molecule in the DFT code, with the learned potential PET-MAD choosing the steps, 3 runs (2 to 3 atoms): 11 to 14 s each on 8 vCPUs (AMD EPYC).", "r²SCAN+rVV10 single point of a molecule in the DFT code, with a search for lower electronic states, 3 runs (2 to 3 atoms): 12 to 17 s each on 8 vCPUs (AMD EPYC).", "relaxations with the learned potential PET-MAD and D3(BJ) (82 atoms): 170 s on 8 vCPUs (AMD EPYC).", "search for the step's paths with the learned potential PET-MAD and D3(BJ) (87 atoms): 2,751 s on 16 vCPUs (AMD EPYC).", "starts for a second search with the learned potential PET-MAD and D3(BJ) (87 atoms): 142 s on 8 vCPUs (Intel Xeon).", "searches for saddles and their ends with a learned potential, and not DFT (87 atoms): 47 s on one shared H100.", "single points on a second search's paths with the learned potential PET-MAD and D3(BJ) (87 atoms): 132 s on 4 vCPUs (AMD EPYC).", "r²SCAN+rVV10 search for saddles and their ends in the DFT code, with the learned potential PET-MAD choosing the steps (87 atoms): 2,832 s on 16 vCPUs (AMD EPYC).", "first guesses at the step's saddles with the learned potential PET-MAD and D3(BJ) (84 atoms): 276 s on 16 vCPUs (AMD EPYC).", "relaxations with a learned potential, and not DFT (84 atoms): 33 s on one shared H100.", "checks of the proposed structures with the learned potential PET-MAD and D3(BJ) (84 atoms): 14 s on 8 vCPUs (Intel Xeon).", "rev-vdW-DF2 single point, with a search for lower electronic states, 2 runs (82 to 84 atoms): 52 to 86 s each on 16 vCPUs (AMD EPYC).", "RPBE single point, with a search for lower electronic states, 2 runs (82 to 84 atoms): 43 to 75 s each on 16 vCPUs (AMD EPYC).", "HSE06-D3(BJ) single point, with a search for lower electronic states, 2 runs (82 to 84 atoms): 17 to 19 s each on one H200.", "ωB97M-V single point, with a search for lower electronic states, 2 runs (82 to 84 atoms): 52 to 62 s each on one H200.", "rev-vdW-DF2 single point of a molecule in the DFT code, with a search for lower electronic states, 3 runs (2 to 3 atoms): 9 to 19 s each on 8 vCPUs (AMD EPYC).", "RPBE single point of a molecule in the DFT code, with a search for lower electronic states, 3 runs (2 to 3 atoms): 6 to 7 s each on 8 vCPUs (AMD EPYC).", "HSE06-D3(BJ) single point of a molecule in the DFT code, with a search for lower electronic states, 3 runs (2 to 3 atoms): 10 to 12 s each on 8 vCPUs (AMD EPYC).", "ωB97M-V single point of a molecule in the DFT code, with a search for lower electronic states, 3 runs (2 to 3 atoms): 29 to 32 s each on 8 vCPUs (AMD EPYC).", "rev-vdW-DF2 single points on 4 structures in the DFT code, with a search for lower electronic states (87 atoms): 259 s on 16 vCPUs (AMD EPYC).", "RPBE single points on 4 structures in the DFT code, with a search for lower electronic states (87 atoms): 193 s on 16 vCPUs (AMD EPYC).", "HSE06-D3(BJ) single points on 4 structures in the DFT code, with a search for lower electronic states (87 atoms): 72 s on one H200.", "ωB97M-V single points on 4 structures in the DFT code, with a search for lower electronic states (87 atoms): 290 s on one H200.", "r²SCAN+rVV10 force constants by finite differences in the DFT code, 5 runs (82 to 87 atoms): 618 to 920 s each on 16 vCPUs (AMD EPYC).", "r²SCAN+rVV10 force constants by finite differences in the DFT code, 3 runs (2 to 3 atoms): 25 to 48 s each on 8 vCPUs (AMD EPYC).", "single points of a molecule or a capped cluster in HSE06-D3(BJ), ωB97M-V, r²SCAN+rVV10, in a triple-zeta basis, in the DFT code, 10 runs (2 to 25 atoms): 3 to 34 s each on 8 vCPUs (AMD EPYC, Intel Xeon).", "CCSD(T) of a molecule or a capped cluster in a triple-zeta basis, with MP2 in a quadruple-zeta one, in the DFT code, 6 runs (20 to 25 atoms): 48 to 194 s each on 32 vCPUs (AMD EPYC).", "CCSD(T) of a molecule or a capped cluster in a triple-zeta basis, with MP2 in a quadruple-zeta one, in the DFT code, 3 runs (2 to 3 atoms): 4 s each on 8 vCPUs (AMD EPYC).", "CCSD(T) of a molecule or a capped cluster in a triple-zeta basis, with MP2 in a quadruple-zeta one, in the DFT code (20 atoms): 117 s on 16 vCPUs (AMD EPYC)."]}